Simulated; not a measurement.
{"formula": "K2Cr2O7", "space_group": "P-1", "property": "spin–orbit splittings at the band edges", "method": {"name": "r²SCAN with spin–orbit coupling", "program": "dft", "known_error": "In our tests on 11 semiconductors with no atom heavier than tellurium, r²SCAN's split-off energies were typically 5% under the measured ones (in Carrier and Wei, arXiv:cond-mat/0403409), while its gaps are usually too narrow, and its spin splittings have had only one test against measurement (Sakano et al., arXiv:1205.3005)."}, "notes": ["The bands, and so the gap, were made self-consistent with spin–orbit coupling, with no atom moved.", "The crystal has an inversion, which with time reversal keeps every level twofold, so no band's spins are split.", "Coordinates of k are in the reciprocal axes of the conventional cell.", "The remaining notes are on the crystal's structure and ground state.", "In a chromate or an alkali metal's vanadate, the gap in r²SCAN can be too wide, as four were by 15 to 23% in our tests."], "structure": {"cell": {"a": 7.376, "b": 7.397, "c": 13.388, "alpha": 94.68, "beta": 98.27, "gamma": 90.5}, "sites": [["K", "2i", 0.1222, 0.1474, 0.14], ["K", "2i", 0.2575, 0.2577, 0.8464], ["K", "2i", 0.296, 0.8357, 0.6409], ["K", "2i", 0.3374, 0.581, 0.341], ["Cr", "2i", 0.1874, 0.069, 0.3891], ["Cr", "2i", 0.1914, 0.3421, 0.583], ["Cr", "2i", 0.1997, 0.6801, 0.0868], ["Cr", "2i", 0.3994, 0.7236, 0.8954], ["O", "2i", 0.0271, 0.9828, 0.3037], ["O", "2i", 0.043, 0.4317, 0.6469], ["O", "2i", 0.0297, 0.8086, 0.0533], ["O", "2i", 0.0787, 0.2038, 0.4772], ["O", "2i", 0.1303, 0.5143, 0.1428], ["O", "2i", 0.2658, 0.8804, 0.8532], ["O", "2i", 0.2905, 0.5955, 0.977], ["O", "2i", 0.302, 0.9132, 0.4442], ["O", "2i", 0.3116, 0.4978, 0.544], ["O", "2i", 0.3206, 0.1963, 0.3374], ["O", "2i", 0.3273, 0.2168, 0.6517], ["O", "2i", 0.3534, 0.7979, 0.1621], ["O", "2i", 0.4134, 0.1894, 0.0436], ["O", "2i", 0.4391, 0.5864, 0.8016]], "relaxed_in": "r²SCAN", "starting_structure": "a measured one from the Crystallography Open Database"}, "values": {"r²SCAN_gap_without_the_coupling_eV": 3.04, "r²SCAN_gap_with_the_coupling_eV": 3.04, "valence_top_at": "zone-boundary point k = (0.5, 0, −0.5)", "conduction_bottom_at": "zone-boundary point k = (0, 0.5, −0.5)", "valence_spin_splitting_meV": 0, "valence_spin_splitting_coefficient_α_eV_Å": 0, "conduction_spin_splitting_meV": 0, "conduction_spin_splitting_coefficient_α_eV_Å": 0}, "ground_state": {"method": "r²SCAN", "program": "dft", "energy_above_hull_meV_per_atom": 0, "magnetic_order": "none"}, "notes_on_the_results": {"notes": ["Without the coupling, neither edge is a threefold level that lies clear of the other bands, so no split-off energy is given."]}, "run_times": {"this_property": ["r²SCAN+SOC single point with band energies (44 atoms, 18 k-points, with a search for the band edges over many further k-points): 35 s on 16 vCPUs (AMD EPYC)."]}}